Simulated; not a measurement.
{"formula": "La3IrC4", "space_group": "C2/m", "property": "electric field gradients and quadrupole couplings", "method": {"name": "r²SCAN", "program": "dft", "known_error": "These runs use's own PAW data, which differ from the ground state's."}, "notes": ["The gradients are for atoms at rest. Vzz is the tensor's principal value of largest size. A coupling is the size of eQVzz/h, for the isotope's tabulated quadrupole moment Q (Stone, IAEA, INDC(NDS)-0833, 2021). A site's number counts its element's sites in the structure's order.", "Spin–orbit coupling is left out, which can move the gradients at and beside Ir. In our tests it moved some heavy elements' by next to nothing, and Bi's in Bi₂Se₃ by over half."], "caution": "Some of these results are doubtful; see the notes after them.", "structure": {"cell": {"a": 16.858, "b": 3.888, "c": 4.457, "beta": 98.9}, "sites": [["La", "2a", 0, 0, 0], ["La", "4i", 0.1752, 0, 0.7126], ["Ir", "2d", 0, 0.5, 0.5], ["C", "4i", 0.3301, 0, 0.7751], ["C", "4i", 0.3993, 0, 0.6685]], "relaxed_in": "r²SCAN", "starting_structure": "a calculated one from the Alexandria database"}, "values": {"sites": {"La1": {"Vzz_1e21_V_per_m2": 35.1, "asymmetry": 0.09, "isotope": "139La", "quadrupole_coupling_size_MHz": 175, "highest_NQR_line_MHz": 37.4}, "La2": {"Vzz_1e21_V_per_m2": -7.57, "asymmetry": 0.91, "isotope": "139La", "quadrupole_coupling_size_MHz": 37.7, "highest_NQR_line_MHz": 7.37}, "Ir": {"Vzz_1e21_V_per_m2": -59.7, "asymmetry": 0.22, "Vzz_axis": "towards a neighbouring C", "isotope": "191Ir", "quadrupole_coupling_size_MHz": 1178, "highest_NQR_line_MHz": 593}, "C1": {"Vzz_1e21_V_per_m2": -4.15, "asymmetry": 0.14}, "C2": {"Vzz_1e21_V_per_m2": -4.34, "asymmetry": 0.01}}}, "ground_state": {"method": "r²SCAN", "program": "dft", "energy_above_hull_meV_per_atom": 5, "magnetic_order": "none"}, "notes_on_the_results": {"notes": ["By Löwdin's projections in the DFT code, Ir's d orbitals hold 7.85 electrons, and dxy + dx²−y² − (dxz + dyz)/2 − dz² is +0.58, with z along the axis of Vzz. These counts move charge from anions to cations, so they compare only between sites with like neighbours, and to about 0.03 electron. A positive imbalance makes Vzz more positive, but uneven p orbitals, which aren't counted, often outweigh it.", "The gradient at Ir is less sure than the known error says.", "At La1, La2, C1 and C2, a coarser mesh of k-points may change the gradient by up to a quarter, or by 0.04 × 10²¹ V/m² where it is small.", "Where the asymmetry is near 1, Vzz's sign and axis say little.", "The remaining notes are on the crystal's structure and ground state.", "The crystal's relaxation began in space group P-1 with 8 atoms in the primitive cell, and ended within 0.03 Å of the higher symmetry of space group C2/m."]}, "run_times": {"this_property": ["r²SCAN single point with electric field gradients (8 atoms, 2,880 k-points): 69 s on 16 vCPUs (Intel Xeon).", "r²SCAN single point with electric field gradients on a coarser k-mesh as a check (8 atoms, 1,372 k-points): 2.6 min on 4 vCPUs (Intel Xeon).", "r²SCAN single point (8 atoms, 630 k-points): 15 s on 16 vCPUs (AMD EPYC).", "Together these used 33 vCPU-minutes."]}}